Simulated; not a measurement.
{"formula": "Ti2P", "space_group": "I4/mmm", "property": "optical response and colour of a metal", "method": {"name": "r²SCAN", "program": "dft", "known_error": "In our tests on 21 metals, its reflectance near 633 nm missed the measured one by 4 percentage points in the median, but by 19 to 28 in copper, TiN and AuAl₂, and in an earlier test by 38 in VN."}, "notes": ["The spectrum is that of independent particles, without local fields or spin–orbit coupling. The free electrons' damping isn't calculated, but taken as 0.1 eV. The transitions between bands are smeared by 0.1 eV, and their lifetimes, which would smooth peaks and dips, are left out.", "A reflectance is a flat surface's at normal incidence, and the colour is that of its mirror reflection in daylight. They and ε are means over polarisations. The film is free-standing and has that mean ε, and the sunlight is AM1.5G. The sphere is far smaller than the wavelength, and a value for a range is a mean over photon energy.", "The lowest plasmon is taken as the first energy at which ε₁ rises through zero with an ε₂ under 2, or under 5 if that zero is sharp. The strongest peak of energy loss can lie far higher. Over 8 eV ε₁ often grazes zero, so the plasmon can be many eV wide, and another zero could have counted. Its energy hasn't been tested against measurement."], "caution": "The crystal's structure or ground state is in some doubt; see the notes after the results.", "structure": {"cell": {"a": 3.576, "c": 13.768}, "sites": [["Ti", "4c", 0, 0.5, 0], ["Ti", "4e", 0, 0, 0.1797], ["P", "4e", 0, 0, 0.3634]], "relaxed_in": "r²SCAN", "starting_structure": "a calculated one from the Open Quantum Materials Database"}, "values": {"unscreened_plasma_energy_of_free_electrons_eV": 3.75, "least_unscreened_plasma_energy_over_polarisations_eV": 2.48, "polarisation_of_plasmon_and_onset": "across c", "lowest_plasmon_eV": 19.21, "interband_onset_eV": null, "reflectance_percent": {"450 nm": 44, "550 nm": 51, "633 nm": 58, "650 nm": 59}, "permittivity_at_633_nm": {"ε1": -5.1, "ε2": 19}, "interband_ε2": {"0.5 eV": 55, "0.75 eV": 38, "1 eV": 40, "1.25 eV": 35, "1.5 eV": 30, "2 eV": 18, "3 eV": 13, "5 eV": 11}, "plasmonic_quality_−ε1/ε2_at_633_nm": 0.27, "colour_CIELAB": {"L*": 77, "a*": 5, "b*": 8, "C*": 9}, "sunlight_absorbed_by_an_opaque_piece_percent": 42, "daylight_through_a_10_nm_film_percent": 30, "width_of_hyperbolic_range_eV": 0.0, "absorption_of_a_small_sphere_in_water_um2_per_um3": {"400 to 700 nm": 18, "700 to 1350 nm": 4.6}, "mean_interband_ε2_from_800_to_2500_nm": 38}, "ground_state": {"method": "r²SCAN", "program": "dft", "energy_above_hull_meV_per_atom": 30, "magnetic_order": "none"}, "notes_on_the_results": {"notes": ["The free electrons' plasma energy is 3.75 eV (4.2 across c and 2.5 along c). The plasmon is given for light polarised across c, where the crystal conducts best. That polarisation's ε₁ first rises through zero at 2.26 eV, but with an ε₂ of 11 that is too damped to count as a plasmon. The lowest zero that is sharp, or has little loss, is the plasmon at 19.21 eV.", "For light polarised across c, the ε₂ of the transitions between bands is already over 1 at 0.3 eV, the lowest energy that is looked at, so no onset is given. A clear window, in which it stays under 1 just above the plasmon, is looked for only where the plasmon lies under 5 eV.", "At 633 nm, depending on the polarisation, it reflects 56% across c and 63% along c, a contrast of 6 points by the unrounded values.", "The absorption of a small sphere of it in water has no strong, clear peak between 0.5 and 5 eV, but rises to 40 μm² per μm³ by 5 eV. The sphere's plasmon needs ε₁ near −3.5 and a small ε₂.", "From 0.34 eV to 1.49 eV, ε₁ is negative for one polarisation and positive for another, and that is the widest of several such stretches. But to count as hyperbolic it has to be larger in size than ε₂ in both, and no such range is 0.05 eV wide. Within that stretch it comes nearest at 0.73 eV, where ε is −14 + 41i across c and 14 + 43i along c.", "The remaining notes are on the crystal's structure and ground state.", "The crystal lies 30 meV per atom above another structure of this formula, one from OQMD in space group Pnma.", "Another structure of this formula, one from the Materials Project in space group P-62m, lies 17 meV per atom below the crystal."]}, "run_times": {"this_property": ["r²SCAN single point with independent-particle optics (6 atoms, 800 k-points, 400-point k-mesh for the optics, 79 bands, k·p interpolation between the k-points): 61 s on 4 vCPUs (Intel Xeon)."]}}